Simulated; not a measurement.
{"formula": "RaSr2OsO6(O2)", "space_group": "P2/m", "property": "electric field gradients and quadrupole couplings", "method": {"name": "r²SCAN", "program": "dft", "known_error": "These runs use's own PAW data, which differ from the ground state's."}, "notes": ["The gradients are for atoms at rest. Vzz is the tensor's principal value of largest size. A coupling is the size of eQVzz/h, for the isotope's tabulated quadrupole moment Q (Stone, IAEA, INDC(NDS)-0833, 2021). A site's number counts its element's sites in the structure's order.", "Spin–orbit coupling is left out, which can move the gradients at and beside Os. In our tests it moved some heavy elements' by next to nothing, and Bi's in Bi₂Se₃ by over half.", "We haven't compared a gradient at Ra and Os with measurement, so the known error doesn't cover it.", "The remaining notes are on the crystal's structure and ground state.", "Nearly all the compounds of Ra from which the hull is built are copies of like elements' compounds, so a missing competing phase is likelier than usual."], "caution": "Some of these results are doubtful; see the notes after them.", "structure": {"cell": {"a": 4.46, "b": 5.478, "c": 7.281, "beta": 107.49}, "sites": [["Ra", "1a", 0, 0, 0], ["Sr", "2n", 0.3271, 0.5, 0.7067], ["Os", "1g", 0.5, 0, 0.5], ["O", "2m", 0.3874, 0, 0.7283], ["O", "2n", 0.1677, 0.5, 0.0065], ["O", "4o", 0.2111, 0.2413, 0.394]], "relaxed_in": "r²SCAN", "starting_structure": "a guess, made by putting other elements into another crystal's structure, with its cell estimated from like compounds, by learned potentials and a fit to DFT's volumes"}, "values": {"sites": {"Ra": {"Vzz_1e21_V_per_m2": -20.5, "asymmetry": 0.77}, "Sr": {"Vzz_1e21_V_per_m2": 2.58, "asymmetry": 0.64, "isotope": "87Sr", "quadrupole_coupling_size_MHz": 19.1, "highest_NQR_line_MHz": 3.07}, "Os": {"Vzz_1e21_V_per_m2": 11.2, "asymmetry": 0.16, "Vzz_axis": "at 81° to its shortest bond (to O)", "isotope": "189Os", "quadrupole_coupling_size_MHz": 233, "highest_NQR_line_MHz": 117}, "O1": {"Vzz_1e21_V_per_m2": 3.29, "asymmetry": 0.2, "isotope": "17O", "quadrupole_coupling_size_MHz": 2.04, "highest_NQR_line_MHz": 0.606}, "O2": {"Vzz_1e21_V_per_m2": 29.4, "asymmetry": 0.09, "isotope": "17O", "quadrupole_coupling_size_MHz": 18.2, "highest_NQR_line_MHz": 5.45}, "O3": {"Vzz_1e21_V_per_m2": -1.78, "asymmetry": 0.81, "isotope": "17O", "quadrupole_coupling_size_MHz": 1.1, "highest_NQR_line_MHz": 0.301}}}, "ground_state": {"method": "r²SCAN", "program": "dft", "energy_above_hull_meV_per_atom": 3, "magnetic_order": "none"}, "notes_on_the_results": {"notes": ["By Löwdin's projections in the DFT code, Os's d orbitals hold 5.40 electrons, and dxy + dx²−y² − (dxz + dyz)/2 − dz² is −0.01, with z along the axis of Vzz. These counts move charge from anions to cations, so they compare only between sites with like neighbours, and to about 0.03 electron. A positive imbalance makes Vzz more positive, but uneven p orbitals, which aren't counted, often outweigh it.", "Where the asymmetry is near 1, Vzz's sign and axis say little.", "The remaining notes are on the crystal's structure and ground state.", "In r²SCAN, a gap as narrow as this crystal's is often half the real one, or less."]}, "run_times": {"this_property": ["r²SCAN single point with electric field gradients (12 atoms, 216 k-points): 32 s on 4 vCPUs (Intel Xeon).", "r²SCAN single point (12 atoms, 216 k-points): 37 s on 4 vCPUs (Intel Xeon).", "Together these used 4.6 vCPU-minutes."]}}